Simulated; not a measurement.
{"formula": "La2IrAgC", "space_group": "P4/mmm", "property": "Mössbauer parameters", "of": {"nucleus": "193Ir"}, "method": {"name": "r²SCAN", "program": "dft", "known_error": "These runs use's own PAW data, which differ from the ground state's."}, "notes": ["Spin–orbit coupling is left out, which can move the gradients at and beside Ir. In our tests it moved some heavy elements' by next to nothing, and Bi's in Bi₂Se₃ by over half."], "structure": {"cell": {"a": 5.396, "c": 3.863}, "sites": [["La", "2e", 0, 0.5, 0.5], ["Ir", "1a", 0, 0, 0], ["Ag", "1c", 0.5, 0.5, 0], ["C", "1b", 0, 0, 0.5]], "relaxed_in": "r²SCAN", "starting_structure": "a calculated one from the Open Quantum Materials Database"}, "values": {"sites": {"Ir": {"isomer_shift_mm_per_s": 1.58, "quadrupole_splitting_mm_per_s": -10.64, "Vzz_1e21_V_per_m2": -69.0, "asymmetry": 0, "Vzz_axis": "along c (towards a neighbouring C)"}}}, "ground_state": {"method": "r²SCAN", "program": "dft", "energy_above_hull_meV_per_atom": 0, "magnetic_order": "none"}, "notes_on_the_results": {"notes": ["The parameters are for atoms at rest. Velocities are for the γ ray of 73 keV. The splitting has the sign of eQVzz, for the ground level's tabulated quadrupole moment Q of +751 mb (Stone, IAEA, INDC(NDS)-0833, 2021).", "By Löwdin's projections in the DFT code, Ir's d orbitals hold 7.74 electrons, and dxy + dx²−y² − (dxz + dyz)/2 − dz² is +0.61, with z along the axis of Vzz. These counts move charge from anions to cations, so they compare only between sites with like neighbours, and to about 0.03 electron. A positive imbalance makes Vzz more positive, but uneven p orbitals, which aren't counted, often outweigh it.", "The isomer shift is against Ir metal, from the density at the nucleus by a straight line that is fitted to the measured shifts of 7 sites. So few sites make the known error itself unsure, and five of them are complex ions, which we calculated in salts of our own choice."]}, "run_times": {"this_property": ["r²SCAN single point with electric field gradients (5 atoms, 3,388 k-points): 75 s on 4 vCPUs (Intel Xeon).", "r²SCAN single point with electric field gradients on a coarser k-mesh as a check (5 atoms, 1,620 k-points): 46 s on 4 vCPUs (Intel Xeon).", "r²SCAN single point (5 atoms, 784 k-points): 17 s on 4 vCPUs (AMD EPYC).", "Together these used 9.2 vCPU-minutes."]}}